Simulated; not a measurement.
{"formula": "Mg5CdO6", "space_group": "C2/m", "property": "Raman spectrum", "method": {"name": "harmonic modes at Γ, from force constants, Born charges and Raman tensors by perturbation theory in r²SCAN, with Placzek's formula for a powder's areas at 532 nm and 300 K, off resonance", "program": "The DFT code, with our own scripts for the modes, their symmetries and their areas", "known_error": "In our tests on 40 insulators, half of 110 measured Raman lines were met within 1.4%, and nine in ten within 7%; the line of largest area was the one that is measured strongest in 8 of 10 crystals (whose spectra we took from memory), and no efficiency was set against a measured one."}, "notes": ["Strongest means of largest area. Widths aren't calculated, and a narrow line may stand taller.", "Only a few kinds of bond are examined in naming a mode's motion, so it may also stretch others.", "The remaining notes are on the crystal's structure and ground state.", "The gap in r²SCAN is typically 20 to 30% too narrow, by our tests."], "values": {"lines_allowed_by_symmetry": 15, "strongest_line_cm-1": 589, "strongest_line_percent_of_area": 37, "strongest_line_efficiency_1e-9_per_cm_per_sr": 18, "total_efficiency_1e-9_per_cm_per_sr": 48, "lines": [{"frequency_cm-1": 257, "symmetry": "Bg", "area_percent_of_strongest": 2, "kinetic_energy_and_motion": "Mg 98%"}, {"frequency_cm-1": 278, "symmetry": "Bg", "area_percent_of_strongest": "<1", "kinetic_energy_and_motion": "Mg 91%"}, {"frequency_cm-1": 305, "symmetry": "Ag", "area_percent_of_strongest": 7, "kinetic_energy_and_motion": "O 81%, Mg 19%; stretches Mg–O"}, {"frequency_cm-1": 311, "symmetry": "Bg", "area_percent_of_strongest": 4, "kinetic_energy_and_motion": "O 90%; stretches Mg–O"}, {"frequency_cm-1": 336, "symmetry": "Ag", "area_percent_of_strongest": 8, "kinetic_energy_and_motion": "Mg 80%, O 20%"}, {"frequency_cm-1": 337, "symmetry": "Bg", "area_percent_of_strongest": 1, "kinetic_energy_and_motion": "Mg 94%"}, {"frequency_cm-1": 382, "symmetry": "Bg", "area_percent_of_strongest": 5, "kinetic_energy_and_motion": "O 63%, Mg 37%; stretches Mg–O"}, {"frequency_cm-1": 400, "symmetry": "Ag", "area_percent_of_strongest": 15, "kinetic_energy_and_motion": "Mg 68%, O 32%"}, {"frequency_cm-1": 412, "symmetry": "Ag", "area_percent_of_strongest": 39, "kinetic_energy_and_motion": "O 69%, Mg 31%"}, {"frequency_cm-1": 423, "symmetry": "Bg", "area_percent_of_strongest": 17, "kinetic_energy_and_motion": "Mg 62%, O 38%"}, {"frequency_cm-1": 451, "symmetry": "Bg", "area_percent_of_strongest": 18, "kinetic_energy_and_motion": "O 97%"}, {"frequency_cm-1": 479, "symmetry": "Ag", "area_percent_of_strongest": 32, "kinetic_energy_and_motion": "O 100%; stretches Mg–O"}, {"frequency_cm-1": 479, "symmetry": "Bg", "area_percent_of_strongest": 3, "kinetic_energy_and_motion": "O 95%"}, {"frequency_cm-1": 501, "symmetry": "Ag", "area_percent_of_strongest": 18, "kinetic_energy_and_motion": "O 98%"}, {"frequency_cm-1": 589, "symmetry": "Ag", "area_percent_of_strongest": 100, "kinetic_energy_and_motion": "O 99%"}], "optical_modes_by_where_symmetry_allows_them": {"Raman": "7Ag + 8Bg", "infrared": "7Au + 11Bu"}, "mean_electronic_permittivity": 3.35}, "structure": {"cell": {"a": 5.284, "b": 9.145, "c": 5.275, "beta": 109.63}, "sites": [["Mg", "2a", 0, 0, 0], ["Mg", "4g", 0, 0.3331, 0], ["Mg", "4h", 0, 0.1675, 0.5], ["Cd", "2d", 0, 0.5, 0.5], ["O", "4i", 0.2371, 0, 0.7657], ["O", "8j", 0.2373, 0.1761, 0.2434]], "relaxed_in": "r²SCAN", "starting_structure": "a calculated one from the Alexandria database"}, "ground_state": {"method": "r²SCAN", "program": "dft", "energy_above_hull_meV_per_atom": 55, "magnetic_order": "none"}, "notes_on_the_results": {"notes": ["In the vibration at 589 cm⁻¹, with the largest move of an atom taken as 0.1 Å, the first-order changes of length include −0.03 to +0.10 Å for Mg–O (2.03 to 2.19 Å long, and changing most at 2.05) and −0.09 to −0.07 Å for Cd–O (2.26 to 2.28 Å long, and changing most at 2.26).", "For the three strongest lines, the sites with at least 15% of the kinetic energy are: O2 (78%) and O1 (22%) in the Ag line at 589 cm⁻¹; O1 (41%), O2 (28%) and Mg2 (21%) in the Ag line at 412 cm⁻¹; O1 (64%) and O2 (36%) in the Ag line at 479 cm⁻¹. An element's sites are numbered in the structure's order.", "A separate calculation of its harmonic spectrum, by frozen waves, found no imaginary mode at its own wavevectors."]}, "run_times": {"this_property": ["r²SCAN DFPT Γ-point phonons, permittivity and Born charges with their ground state (12 atoms, 100 k-points, further k-points of its own for the field's response): 24 s on 16 vCPUs (AMD EPYC).", "r²SCAN DFPT Raman tensors and χ⁽²⁾ with their ground state (12 atoms, 3×3×3 k-mesh, 5×5×5 k-mesh for the density and further k-points of its own for the field's response): 49 s on 16 vCPUs (AMD EPYC).", "Together these used 19 vCPU-minutes."]}}